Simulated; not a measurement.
{"material": "amorphous Al₃₀Ti₂₄Si₂₃Y₂₃ oxide", "family": "silicate glasses and oxynitrides", "design": {"base": "Al", "second": "Ti", "second_percent": 24, "third": "Y", "third_percent": 23, "fourth": "Si", "fourth_percent": 23, "nitrogen": 0}, "nominal_atomic_percent": {"Al": 10.97, "O": 63.44, "Si": 8.41, "Ti": 8.78, "Y": 8.41}, "method": "One cell of this glass, which learned potentials quenched from the melt and DFT then relaxed. One cell's values scatter about the glass's. Springs kept the hot anions from pairing. So fast a quench leaves more disorder than a real glass has, and the composition may really crystallise or unmix. VASP then calculated the cells in r²SCAN+rVV10 at one k-point, without spin. A cell counts as relaxed if no force is over 0.15 eV/Å. A learned potential proposes how the ions follow a strain or a field, and directions in which it slides are pinned. That can leave one cell's modulus a fifth too high. The moduli are Voigt's averages, an upper bound. Neighbours are counted within 1.32 times the cation's usual distance to its three nearest anions, and their means are over the cations. The mean bond length averages each kind of bond's median. The formation energy is from the elements' crystals and molecules, whose runs had their own cutoff and k-meshes, with no correction. The electrons' responses are plain r²SCAN's. The spectrum is of independent electrons on a finer mesh, with the empty bands raised by HSE06's shift. Tauc's line is fitted where α is 30,000 to 200,000 per cm, and no gap is given where it ends well below the cells' lowest transitions. The index is at 633 nm, from ε∞ in a finite field, with that spectrum's dispersion.", "check_against_measurements": {"summary": "Against measurements on dense films and bulk glasses of oxides and oxynitrides, this method's mean error, and its root-mean-square error in a change, were: density 1% low and 5% (45 cases); Young's modulus 18% low and 21% (29 cases); index 1% high and 3% (34 cases); dielectric constant κ 3% low and 37% (76 cases); Tauc gap 13% low and 23% (31 cases, and 1 with no value). Over amorphous materials of all sorts, they were 1% high and 2% for 50 bond lengths, and 1% high and 13% for 53 coordination numbers. No formation energy or thermal conductivity was compared.", "properties": {"density": {"bar": "met", "least_change_taken_as_resolved": "12%"}, "Young's modulus": {"bar": "missed, with an error in a change of 21% (23% among films), against a bar of 11% and 64% for predicting no change", "least_change_taken_as_resolved": "26%"}, "refractive index": {"bar": "missed, with an error in a change of 4.1% among films, against a bar of 3.5% and 19% for predicting no change", "least_change_taken_as_resolved": "7%"}, "dielectric constant κ": {"bar": "missed, with an error in a change of 37% (45% among films), against a bar of 15% and 90% for predicting no change", "least_change_taken_as_resolved": "45%"}, "Tauc gap": {"bar": "missed, with an error in a change of 23%, against a bar of 9% and 39% for predicting no change", "least_change_taken_as_resolved": "26%"}, "mean bond length": {"bar": "missed, with an error in a change of 2.7% among films, against a bar of 2% and 22% for predicting no change", "least_change_taken_as_resolved": "4%"}, "mean coordination number": {"bar": "missed, with an error in a change of 13% (15% among films), against a bar of 10% and 69% for predicting no change", "least_change_taken_as_resolved": "17%"}}}, "atoms_in_the_cell": {"Al": 11, "O": 66, "Si": 9, "Ti": 9, "Y": 9}, "density_g_per_cm3": 3.77, "youngs_modulus_gpa": 125.085, "mean_coordination": 5.316, "mean_bond_length_angstrom": 1.984, "formation_energy_ev_per_atom": -3.333, "static_dielectric_constant": 12.401, "refractive_index": 1.885, "tauc_gap_ev": 4.346, "bulk_modulus_gpa": 88.864, "shear_modulus_gpa": 49.425, "electronic_dielectric_constant": 3.446, "hse06_gap_between_levels_at_gamma_ev": 4.129, "failures": [], "structure_from_the_learned_potential": {"cubic_cell_side_angstrom": 10.842, "positions_angstrom": {"Al": [[1.042, 4.724, 3.659], [6.962, 8.039, 7.338], [10.161, 4.752, 1.41], [2.198, 2.086, 5.148], [1.494, 10.362, 3.049], [8.994, 10.82, 3.187], [4.739, 3.115, 6.626], [0.554, 7.775, 3.918], [9.826, 7.235, 9.673], [3.513, 3.691, 1.999], [6.513, 10.167, 2.017]], "O": [[10.704, 8.429, 5.536], [2.505, 10.389, 1.597], [10.69, 9.288, 0.044], [8.228, 9.28, 2.128], [7.306, 0.553, 3.014], [1.896, 8.95, 4.052], [6.48, 1.063, 6.346], [7.775, 3.944, 7.296], [9.703, 10.766, 6.775], [3.844, 4.564, 0.521], [0.333, 7.519, 8.532], [0.813, 3.205, 4.806], [5.656, 4.966, 9.576], [9.833, 1.412, 3.711], [2.468, 9.477, 9.068], [10.25, 4.038, 3.125], [0.974, 1.052, 10.209], [1.924, 0.838, 4.045], [10.451, 3.366, 0.35], [4.986, 0.391, 2.071], [5.134, 3.62, 2.745], [8.623, 9.73, 4.592], [1.655, 3.27, 9.383], [4.854, 6.818, 5.55], [0.682, 4.832, 7.256], [8.533, 8.21, 6.589], [3.948, 2.5, 5.166], [2.306, 6.942, 10.688], [7.562, 3.626, 3.81], [6.579, 9.948, 0.225], [6.269, 6.451, 7.573], [5.801, 8.664, 2.867], [0.961, 7.836, 2.033], [0.817, 6.164, 4.619], [6.718, 8.836, 8.87], [8.716, 10.362, 9.297], [8.271, 4.269, 9.935], [7.145, 1.9, 9.407], [6.268, 6.133, 2.825], [9.115, 3.084, 5.575], [5.009, 7.296, 0.629], [8.463, 5.139, 1.596], [8.548, 8.076, 10.64], [4.555, 10.62, 7.78], [3.74, 4.663, 6.551], [2.027, 2.223, 6.943], [1.066, 5.259, 1.797], [6.057, 9.096, 6.266], [4.358, 2.604, 8.257], [2.704, 4.26, 3.409], [4.282, 7.479, 8.956], [6.923, 2.954, 0.957], [6.077, 3.816, 5.627], [8.268, 5.704, 5.335], [8.821, 6.391, 8.481], [3.843, 6.953, 3.09], [3.014, 5.533, 8.69], [4.052, 0.636, 10.462], [9.175, 0.958, 0.683], [4.621, 10.697, 5.025], [3.15, 2.168, 1.356], [10.582, 10.021, 2.64], [9.696, 7.407, 3.152], [9.866, 2.091, 9.118], [2.844, 7.628, 6.917], [10.508, 6.436, 0.273]], "Si": [[7.755, 4.149, 5.524], [10.127, 2.839, 4.266], [1.187, 6.669, 0.963], [3.598, 0.635, 1.235], [5.167, 7.259, 2.24], [7.706, 9.338, 10.049], [5.458, 10.618, 6.418], [0.345, 2.576, 9.995], [9.476, 9.436, 5.94]], "Ti": [[7.435, 5.155, 8.621], [8.316, 2.551, 10.606], [9.848, 8.551, 1.616], [7.035, 4.351, 2.263], [4.295, 6.417, 7.262], [2.113, 4.071, 7.741], [2.178, 7.77, 8.698], [10.177, 0.074, 10.365], [4.191, 5.947, 10.241]], "Y": [[4.725, 9.415, 9.751], [7.774, 7.66, 4.026], [10.242, 6.444, 6.544], [5.711, 1.692, 3.955], [3.834, 8.606, 4.781], [4.468, 5.052, 4.378], [5.196, 2.796, 10.256], [2.722, 0.927, 8.576], [8.427, 1.559, 7.465]]}}, "structure_relaxed_by_dft": {"cubic_cell_side_angstrom": 10.771, "positions_angstrom": {"Al": [[1.032, 4.703, 3.608], [7.095, 7.853, 7.458], [10.108, 4.705, 1.318], [2.168, 2.083, 5.077], [1.446, 10.292, 2.97], [8.91, 0.0, 3.162], [4.674, 3.13, 6.57], [0.517, 7.721, 3.881], [9.787, 7.39, 9.688], [3.43, 3.664, 1.957], [6.396, 10.155, 2.045]], "O": [[10.722, 8.431, 5.503], [2.476, 10.266, 1.531], [10.546, 8.979, 10.659], [8.069, 9.235, 2.23], [7.248, 0.618, 2.979], [1.865, 8.874, 3.929], [6.56, 0.988, 6.318], [7.774, 4.001, 7.27], [9.784, 10.745, 6.805], [3.771, 4.533, 0.482], [0.307, 7.457, 8.424], [0.781, 3.198, 4.761], [5.744, 4.939, 9.669], [9.76, 1.442, 3.614], [2.413, 9.445, 8.961], [10.159, 4.063, 3.07], [1.016, 0.921, 10.143], [1.886, 0.801, 4.013], [10.425, 3.219, 0.402], [4.894, 0.474, 2.088], [5.087, 3.588, 2.638], [8.616, 9.773, 4.635], [1.696, 3.171, 9.332], [4.875, 6.819, 5.447], [0.627, 4.786, 7.278], [8.591, 8.202, 6.585], [3.923, 2.445, 5.128], [2.284, 6.922, 10.568], [7.496, 3.758, 3.773], [6.483, 9.957, 0.269], [6.186, 6.334, 7.525], [5.633, 8.67, 2.877], [0.816, 7.727, 1.992], [0.784, 6.122, 4.588], [6.604, 8.643, 8.944], [8.621, 10.148, 9.224], [8.405, 4.204, 9.825], [7.16, 1.882, 9.318], [6.218, 6.157, 2.761], [9.026, 3.102, 5.503], [4.942, 7.326, 0.583], [8.419, 5.137, 1.504], [8.387, 7.993, 0.017], [4.611, 10.498, 7.755], [3.676, 4.656, 6.438], [2.017, 2.222, 6.871], [1.102, 5.194, 1.746], [6.209, 8.948, 6.304], [4.374, 2.609, 8.196], [2.688, 4.206, 3.419], [4.194, 7.436, 8.846], [6.965, 2.925, 0.932], [6.045, 3.767, 5.609], [8.17, 5.77, 5.352], [8.576, 6.627, 8.525], [3.755, 6.867, 3.005], [3.091, 5.412, 8.629], [4.025, 0.686, 10.399], [9.162, 0.808, 0.621], [4.707, 10.553, 5.02], [2.931, 2.148, 1.388], [10.469, 9.965, 2.538], [9.532, 7.419, 3.236], [9.867, 1.978, 9.071], [2.793, 7.578, 6.81], [10.451, 6.27, 0.16]], "Si": [[7.693, 4.199, 5.513], [10.035, 2.859, 4.194], [1.157, 6.604, 0.897], [3.51, 0.667, 1.228], [5.088, 7.251, 2.196], [7.583, 9.231, 10.081], [5.56, 10.457, 6.414], [0.409, 2.454, 9.967], [9.513, 9.438, 5.946]], "Ti": [[7.425, 5.15, 8.667], [8.34, 2.481, 10.539], [9.651, 8.45, 1.671], [6.992, 4.39, 2.194], [4.276, 6.395, 7.158], [2.089, 4.028, 7.695], [2.144, 7.745, 8.587], [10.138, 10.707, 10.21], [4.174, 5.905, 10.155]], "Y": [[4.641, 9.325, 9.753], [7.578, 7.755, 4.193], [10.197, 6.442, 6.499], [5.688, 1.711, 3.966], [3.775, 8.57, 4.709], [4.477, 5.042, 4.288], [5.243, 2.748, 10.188], [2.759, 0.912, 8.475], [8.44, 1.62, 7.369]]}}, "run_times": ["melt and quench on the learned potential PET-MAD-S 1.6 (with VASP's single points, to correct its pressure), 6 runs (99 to 104 atoms): 7,110 to 8,317 s each on 4 vCPUs (AMD EPYC).", "r²SCAN+rVV10 relaxation in VASP, 6 runs (99 to 104 atoms): 418 to 1,660 s each on 16 vCPUs (AMD EPYC, Intel Xeon).", "r²SCAN response to a field in VASP, 4 runs (101 to 104 atoms): 707 to 1,491 s each on 16 vCPUs (AMD EPYC, Intel Xeon).", "r²SCAN+rVV10 force constants in VASP, 4 runs (101 to 104 atoms): 458 to 748 s each on 16 vCPUs (AMD EPYC, Intel Xeon).", "r²SCAN+rVV10 elastic constants in VASP, 5 runs (99 to 104 atoms): 778 to 1,160 s each on 16 vCPUs (AMD EPYC, Intel Xeon).", "HSE06 levels in VASP, 4 runs (101 to 104 atoms): 158 to 291 s each on 16 vCPUs (AMD EPYC, Intel Xeon).", "r²SCAN optical spectrum in VASP, 4 runs (101 to 104 atoms): 319 to 998 s each on 16 vCPUs (AMD EPYC, Intel Xeon).", "r²SCAN+rVV10 elastic constants in VASP, with no result: 1,544 s on 16 vCPUs (AMD EPYC)."]}